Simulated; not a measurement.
{"formula": "Ba2Sr(AsO4)2", "space_group": "R-3m", "property": "Bader charges", "method": {"name": "r²SCAN, with Bader's analysis of the density", "program": "our DFT code", "known_error": "In our tests on over 100 crystals, our DFT code's and VASP's mean charges of an element differed by 0.01 e in the median, and by about 0.3 e at most, in perchlorates, where our DFT code's match a calculation with all the electrons."}, "notes": ["A Bader charge is not an oxidation state: in a salt it's usually smaller, and in an alloy it also counts how the atoms share the space.", "Our own script averages the atoms' charges, and gives any maximum of the density on a bond between two like atoms of a non-metal or metalloid to those atoms.", "The remaining notes are on the crystal's structure and ground state.", "The gap in r²SCAN is typically 20 to 30% too narrow, by our tests."], "structure": {"cell": {"a": 5.726, "c": 21.01}, "sites": [["Ba", "6c", 0, 0, 0.2045], ["Sr", "3a", 0, 0, 0], ["As", "6c", 0, 0, 0.4037], ["O", "6c", 0, 0, 0.324], ["O", "18h", 0.1615, 0.8385, 0.5695]], "relaxed_in": "r²SCAN", "starting_structure": "a calculated one, made by putting other elements into a structure from the Materials Project or the Crystallography Open Database and relaxing it with the learned potential PET-OMat"}, "values": {"mean_charges_e": {"Ba": 1.64, "Sr": 1.7, "As": 2.79, "O": -1.32}, "mean_basin_volumes_Å3": {"Ba": 22.1, "Sr": 17.8, "As": 7.6, "O": 15.2}}, "ground_state": {"method": "r²SCAN", "program": "our DFT code", "energy_above_hull_meV_per_atom": 9, "magnetic_order": "none"}, "run_times": {"this_property": ["Our DFT code, r²SCAN single point with Bader charges (13 atoms, 196 k-points): 16 s on 4 vCPUs (AMD EPYC)."]}}